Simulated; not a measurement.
{"formula": "Cu3TeS3F", "space_group": "R3m", "property": "second-order optical susceptibility", "method": {"name": "r²SCAN perturbation theory to third order, for the electrons at low frequency with the ions held", "program": "The DFT code, with our own scripts for the figures over directions", "known_error": "In our tests on CdTe, ZnGeP₂, GaAs and ZnO, whose gaps in r²SCAN are under 1.5 eV, the largest entries were 1.2, 1.2, 1.35 and 3.2 times those measured with infrared light (ZnO's by Zu et al., arXiv:2304.14532), and a smaller entry was far rougher."}, "notes": ["The response has local fields but no excitons, and keeps r²SCAN's own gap, which is about 0.8 eV on its k-mesh, though a mesh can miss the band edges.", "d is half of χ⁽²⁾, in Voigt's notation with x along a and z along c. Symmetry, and Kleinman's at low frequency, gives the entries that aren't listed, and all change sign in the inverted crystal.", "A powder's d is Kurtz and Perry's root mean square over orientations, which ignores phase matching. The largest d is a size, without its sign.", "Copper's filled 3d levels lie too high in r²SCAN, which often makes the gap far too narrow, so the electrons' response may be several times too large.", "The values leave out spin–orbit coupling.", "The remaining notes are on the crystal's structure and ground state.", "r²SCAN puts Cu's and Ag's filled d levels too high, so such a compound's gap is typically 0.6 to 1.1 eV too narrow, and can close."], "structure": {"cell": {"a": 7.176, "c": 9.945}, "sites": [["Cu", "9b", 0.1592, 0.8408, 0], ["Te", "3a", 0, 0, 0.6603], ["S", "9b", 0.1719, 0.8281, 0.7723], ["F", "3a", 0, 0, 0.3532]], "relaxed_in": "r²SCAN", "starting_structure": "a calculated one from the Open Quantum Materials Database"}, "values": {"powder_d_pm_per_V": 93.4, "largest_d_with_pump_and_harmonic_polarised_alike_pm_per_V": 139, "light_polarised_for_that_d": "at θ = 76° from z and φ = 30° from x", "d_pm_per_V": {"d22": 123, "d33": 53.5, "d31": -39.2}, "refractive_indices_for_light_polarised": {"across c": 3.308, "along c": 2.643}, "miller_ratio_pm_per_V": 0.146}, "ground_state": {"method": "r²SCAN", "program": "dft", "energy_above_hull_meV_per_atom": 91, "magnetic_order": "none"}, "notes_on_the_results": {"notes": ["Miller's ratio is the powder's d over the cube of the mean linear susceptibility. The run bounds its own numerical error at 0.19 pm/V in an entry of d."]}, "run_times": {"this_property": ["r²SCAN DFPT Raman tensors and χ⁽²⁾ with their ground state (8 atoms, 5×5×5 k-mesh, 8×8×8 k-mesh for the density and further k-points of its own for the field's response): 8.6 min on 16 vCPUs (Intel Xeon)."]}}